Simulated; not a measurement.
{"material": "amorphous Ta₃₉La₂₆Zr₂₂Hf₁₃ oxide", "family": "amorphous high-κ oxides", "design": {"base": "Ta", "second": "Hf", "second_percent": 13, "third": "La", "third_percent": 26, "fourth": "Zr", "fourth_percent": 22, "nitrogen": 0}, "nominal_atomic_percent": {"Hf": 4.24, "La": 8.48, "O": 67.37, "Ta": 12.72, "Zr": 7.18}, "method": "The learned potential PET-MAD-S 1.6 cooled 6 melts of about 100 atoms (starting temperature 4000 to 4500 K) at 87 to 99 K/ps, with its pressure corrected to DFT's, to 45% of their starting temperature, and then to 300 K in a few ps. r²SCAN+rVV10 then relaxed each glass's atoms and volume at 0 K. Springs kept the hot anions from pairing. So fast a quench leaves more disorder than a real glass has, and the composition may really crystallise or unmix. VASP then calculated the cells in r²SCAN+rVV10 at one k-point, without spin. A cell counts as relaxed if no force is over 0.15 eV/Å. A learned potential proposes how the ions follow a strain or a field, and directions in which it slides are pinned. That can leave one cell's modulus a fifth too high. The moduli are Voigt's averages, an upper bound. Neighbours are counted within 1.32 times the cation's usual distance to its three nearest anions, and their means are over the cations. The mean bond length averages each kind of bond's median. The formation energy is from the elements' crystals and molecules, whose runs had their own cutoff and k-meshes, with no correction. The electrons' responses are plain r²SCAN's. The spectrum is of independent electrons on a finer mesh, with the empty bands raised by HSE06's shift. Tauc's line is fitted where α is 30,000 to 200,000 per cm, and no gap is given where it ends well below the cells' lowest transitions. The index is at 633 nm, from ε∞ in a finite field, with that spectrum's dispersion.", "check_against_measurements": {"summary": "Against measurements on dense films and bulk glasses of oxides and oxynitrides, this method's mean error, and its root-mean-square error in a change, were: density 1% low and 5% (45 cases); Young's modulus 18% low and 21% (29 cases); index 1% high and 3% (34 cases); dielectric constant κ 3% low and 37% (76 cases); Tauc gap 13% low and 23% (31 cases, and 1 with no value). Over amorphous materials of all sorts, they were 1% high and 2% for 50 bond lengths, and 1% high and 13% for 53 coordination numbers. No formation energy or thermal conductivity was compared.", "properties": {"density": {"bar": "met", "least_change_taken_as_resolved": "12%"}, "Young's modulus": {"bar": "missed, with an error in a change of 21% (23% among films), against a bar of 11% and 64% for predicting no change", "least_change_taken_as_resolved": "26%"}, "refractive index": {"bar": "missed, with an error in a change of 4.1% among films, against a bar of 3.5% and 19% for predicting no change", "least_change_taken_as_resolved": "7%"}, "dielectric constant κ": {"bar": "missed, with an error in a change of 37% (45% among films), against a bar of 15% and 90% for predicting no change", "least_change_taken_as_resolved": "57%"}, "Tauc gap": {"bar": "missed, with an error in a change of 23%, against a bar of 9% and 39% for predicting no change", "least_change_taken_as_resolved": "26%"}, "mean bond length": {"bar": "missed, with an error in a change of 2.7% among films, against a bar of 2% and 22% for predicting no change", "least_change_taken_as_resolved": "4%"}, "mean coordination number": {"bar": "missed, with an error in a change of 13% (15% among films), against a bar of 10% and 69% for predicting no change", "least_change_taken_as_resolved": "17%"}}}, "density_g_per_cm3": {"mean": 7.173, "standard_error": 0.073, "cells": 6}, "youngs_modulus_gpa": {"mean": 101.036, "standard_error": 2.522, "cells": 5}, "refractive_index": {"mean": 2.09, "standard_error": 0.009, "cells": 4}, "static_dielectric_constant": {"mean": 21.552, "standard_error": 0.849, "cells": 4}, "tauc_gap_ev": {"mean": 5.072, "standard_error": 0.019, "cells": 4}, "mean_coordination": {"mean": 6.418, "standard_error": 0.056, "cells": 6}, "mean_bond_length_angstrom": {"mean": 2.182, "standard_error": 0.003, "cells": 6}, "formation_energy_ev_per_atom": {"mean": -3.46, "standard_error": 0.009, "cells": 6}, "reuss_lower_bound_on_youngs_modulus_gpa": 87.843, "neighbours": {"Hf": {"O": {"number": 6.48, "median_distance_angstrom": 2.115}}, "La": {"O": {"number": 7.627, "median_distance_angstrom": 2.503}}, "O": {"Hf": {"number": 0.4, "median_distance_angstrom": 2.115}, "La": {"number": 0.96, "median_distance_angstrom": 2.503}, "Ta": {"number": 1.096, "median_distance_angstrom": 1.97}, "Zr": {"number": 0.649, "median_distance_angstrom": 2.107}}, "Ta": {"O": {"number": 5.766, "median_distance_angstrom": 1.97}}, "Zr": {"O": {"number": 6.116, "median_distance_angstrom": 2.107}}}, "spectrum": {"note": "Near and below the gap it includes the defect states that so fast a quench leaves.", "photon_energy_ev": [4.1, 4.6, 5.1, 5.6, 6.1, 6.6, 7.1, 7.6, 8.1], "epsilon_2": [0.0, 0.0, 0.034, 0.717, 2.295, 4.118, 5.288, 5.239, 4.932]}, "notes_on_the_results": {"remarks": ["Cell 1 gave no elastic constants. They came out unstable, which this method's noise can cause.", "HSE06's highest filled and lowest empty levels at Γ, which may be a defect's, lie 4.99, 4.88, 5.05, 5.16 eV apart in the cells. It puts the six levels on each side of the gap 1.09 eV further apart, on average, than r²SCAN does.", "Tauc's line is fitted to the cells' mean r²SCAN spectrum of independent electrons, raised by that much, where α is 30,000 to 200,000 cm⁻¹. α first reaches 10,000 cm⁻¹ at 5.25 eV and 100,000 cm⁻¹ at 5.70 eV.", "The cells' own indices are 2.073, 2.099, 2.079, 2.110, and those cells' mean density is 7.094 g/cm³."]}, "run_times": ["melt and quench on the learned potential PET-MAD-S 1.6 (with VASP's single points, to correct its pressure), 6 runs (98 to 102 atoms): 7,442 to 8,157 s each on 4 vCPUs (AMD EPYC).", "r²SCAN+rVV10 relaxation in VASP, 6 runs (98 to 102 atoms): 381 to 1,993 s each on 16 vCPUs (AMD EPYC, Intel Xeon).", "r²SCAN response to a field in VASP, 4 runs (98 to 101 atoms): 2,473 to 5,495 s each on 16 vCPUs (AMD EPYC, Intel Xeon).", "r²SCAN+rVV10 force constants in VASP, 4 runs (98 to 101 atoms): 1,104 to 3,731 s each on 16 vCPUs (AMD EPYC).", "r²SCAN+rVV10 elastic constants in VASP, with no result: 1,996 s on 16 vCPUs (AMD EPYC).", "HSE06 levels in VASP, 4 runs (98 to 101 atoms): 458 to 564 s each on 16 vCPUs (AMD EPYC).", "r²SCAN optical spectrum in VASP, 4 runs (98 to 101 atoms): 993 to 1,176 s each on 16 vCPUs (AMD EPYC).", "r²SCAN response to a field in VASP (again, by damped steps, as the Born charges had missed their sum rule) (98 atoms): 3,459 s on 16 vCPUs (AMD EPYC).", "r²SCAN+rVV10 elastic constants in VASP, 5 runs (98 to 102 atoms): 1,514 to 2,356 s each on 16 vCPUs (AMD EPYC, Intel Xeon)."]}